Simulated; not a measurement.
{"formula": "Ca2Ta2O7", "space_group": "C2", "property": "relaxed structure and ground state", "method": {"name": "PBE", "program": "dft", "in_general": "The crystal is relaxed with density functional theory in a plane-wave PAW code, using PBE, a GGA functional, with spin. DFT starts from a learned potential's guess (PET-MAD or PET-OMat) where that lies near the starting structure, and from the starting structure too where the guess goes far. A few collinear magnetic orders are tried wherever a moment survives, and the relaxation keeps the starting symmetry unless such an order lowers it. All this is at 0 K, for perfectly ordered crystals, without zero-point energy, spin–orbit coupling, a Hubbard U or long-range dispersion forces."}, "values": {"volume_Å3_per_atom": 13.24, "density_g_per_cm3": 6.32, "formation_energy_eV_per_atom": -3.037, "band_gap_eV": 3.33, "least_direct_gap_eV": 3.4, "magnetic_order": "none"}, "structure": {"cell": {"a": 12.826, "b": 7.449, "c": 42.894, "beta": 95.68}, "sites": [["Ca", "2a", 0, 0, 0], ["Ca", "2b", 0, 0.0113, 0.5], ["Ca", "4c", 0.03, 0.3052, 0.357], ["Ca", "4c", 0.0705, 0.7977, 0.9274], ["Ca", "4c", 0.0744, 0.0428, 0.7149], ["Ca", "4c", 0.0866, 0.7557, 0.5732], ["Ca", "4c", 0.0985, 0.2636, 0.5704], ["Ca", "4c", 0.1297, 0.551, 0.8549], ["Ca", "4c", 0.1202, 0.2852, 0.1384], ["Ca", "4c", 0.1284, 0.7826, 0.1388], ["Ca", "4c", 0.1612, 0.4997, 0.4308], ["Ca", "4c", 0.1717, 0.7725, 0.2864], ["Ca", "4c", 0.1835, 0.2729, 0.7877], ["Ca", "4c", 0.1941, 0.2651, 0.2928], ["Ca", "4c", 0.2481, 0.2446, 0.0026], ["Ta", "2a", 0, 0.5442, 0], ["Ta", "2b", 0, 0.5131, 0.5], ["Ta", "4c", 0.0376, 0.7804, 0.3551], ["Ta", "4c", 0.0618, 0.2689, 0.9309], ["Ta", "4c", 0.0604, 0.5338, 0.2102], ["Ta", "4c", 0.066, 0.0337, 0.2189], ["Ta", "4c", 0.0702, 0.5052, 0.7164], ["Ta", "4c", 0.1161, 0.0248, 0.8556], ["Ta", "4c", 0.1321, 0.0349, 0.428], ["Ta", "4c", 0.1866, 0.7833, 0.7839], ["Ta", "4c", 0.1884, 0.0167, 0.0702], ["Ta", "4c", 0.1891, 0.5182, 0.0718], ["Ta", "4c", 0.2116, 0.0255, 0.642], ["Ta", "4c", 0.2109, 0.5267, 0.641], ["Ta", "4c", 0.2477, 0.7691, 0.4979], ["O", "4c", 0.0036, 0.7116, 0.3116], ["O", "4c", 0.0053, 0.5157, 0.4535], ["O", "4c", 0.0064, 0.0131, 0.4494], ["O", "4c", 0.0141, 0.3172, 0.305], ["O", "4c", 0.0161, 0.0328, 0.1708], ["O", "4c", 0.0204, 0.2846, 0.2161], ["O", "4c", 0.0358, 0.0627, 0.0617], ["O", "4c", 0.0424, 0.5654, 0.2578], ["O", "4c", 0.0571, 0.4213, 0.0849], ["O", "4c", 0.0552, 0.1839, 0.8859], ["O", "4c", 0.0583, 0.8053, 0.8757], ["O", "4c", 0.0607, 0.9811, 0.6495], ["O", "4c", 0.0615, 0.3278, 0.9754], ["O", "4c", 0.0609, 0.5245, 0.1652], ["O", "4c", 0.0657, 0.7274, 0.9774], ["O", "4c", 0.0651, 0.6064, 0.6287], ["O", "4c", 0.0694, 0.2419, 0.4068], ["O", "4c", 0.0711, 0.8381, 0.4009], ["O", "4c", 0.0823, 0.9803, 0.7738], ["O", "4c", 0.0924, 0.5849, 0.7965], ["O", "4c", 0.0987, 0.0331, 0.264], ["O", "4c", 0.1026, 0.3118, 0.5086], ["O", "4c", 0.1025, 0.7162, 0.5058], ["O", "4c", 0.1161, 0.7846, 0.2126], ["O", "4c", 0.1358, 0.5234, 0.0265], ["O", "4c", 0.1399, 0.7619, 0.0795], ["O", "4c", 0.1404, 0.5789, 0.3628], ["O", "4c", 0.149, 0.9364, 0.3424], ["O", "4c", 0.1579, 0.4598, 0.9223], ["O", "4c", 0.1591, 0.2767, 0.6346], ["O", "4c", 0.1573, 0.3193, 0.7363], ["O", "4c", 0.1608, 0.7181, 0.7388], ["O", "4c", 0.1744, 0.0897, 0.9423], ["O", "4c", 0.1805, 0.5253, 0.6857], ["O", "4c", 0.1847, 0.9787, 0.0241], ["O", "4c", 0.1864, 0.2405, 0.8396], ["O", "4c", 0.1863, 0.9908, 0.596], ["O", "4c", 0.1919, 0.8467, 0.8296], ["O", "4c", 0.1949, 0.0486, 0.1169], ["O", "4c", 0.2036, 0.1044, 0.2071], ["O", "4c", 0.2085, 0.4658, 0.2231], ["O", "4c", 0.2094, 0.2072, 0.457], ["O", "4c", 0.2109, 0.8215, 0.4533], ["O", "4c", 0.2281, 0.014, 0.514], ["O", "4c", 0.2336, 0.0436, 0.6891], ["O", "4c", 0.2336, 0.2724, 0.3512], ["O", "4c", 0.2343, 0.5367, 0.5961], ["O", "4c", 0.2362, 0.264, 0.0626], ["O", "4c", 0.2456, 0.4947, 0.1152]], "relaxed_in": "PBE", "starting_structure": "a measured one from the Crystallography Open Database", "before_relaxation": {"space_group": "C2", "cell": {"a": 12.726, "b": 7.38, "c": 42.358, "beta": 95.77}, "sites": [["Ca", "2a", 0, 0, 0], ["Ca", "2b", 0, 0.017, 0.5], ["Ca", "4c", 0.0329, 0.277, 0.3564], ["Ca", "4c", 0.0643, 0.768, 0.9269], ["Ca", "4c", 0.0737, 0.0261, 0.7142], ["Ca", "4c", 0.1011, 0.7537, 0.5693], ["Ca", "4c", 0.1043, 0.267, 0.5716], ["Ca", "4c", 0.1237, 0.515, 0.8587], ["Ca", "4c", 0.1274, 0.2707, 0.1422], ["Ca", "4c", 0.1275, 0.7757, 0.1409], ["Ca", "4c", 0.1521, 0.5176, 0.4274], ["Ca", "4c", 0.1764, 0.7809, 0.2878], ["Ca", "4c", 0.1838, 0.267, 0.7875], ["Ca", "4c", 0.1858, 0.2807, 0.2889], ["Ca", "4c", 0.2469, 0.2422, 0.0023], ["Ta", "2a", 0, 0.5389, 0], ["Ta", "2b", 0, 0.5151, 0.5], ["Ta", "4c", 0.0361, 0.7717, 0.3559], ["Ta", "4c", 0.0606, 0.2609, 0.9306], ["Ta", "4c", 0.0618, 0.5286, 0.2112], ["Ta", "4c", 0.0659, 0.0284, 0.2184], ["Ta", "4c", 0.0715, 0.5022, 0.7159], ["Ta", "4c", 0.1174, 0.017, 0.8559], ["Ta", "4c", 0.1305, 0.0341, 0.4284], ["Ta", "4c", 0.186, 0.776, 0.7839], ["Ta", "4c", 0.1892, 0.0075, 0.0707], ["Ta", "4c", 0.1894, 0.508, 0.0717], ["Ta", "4c", 0.2112, 0.021, 0.642], ["Ta", "4c", 0.2126, 0.523, 0.641], ["Ta", "4c", 0.2482, 0.7679, 0.4982], ["O", "4c", 0.0022, 0.713, 0.3122], ["O", "4c", 0.003, 0.517, 0.4538], ["O", "4c", 0.0062, 0.009, 0.4492], ["O", "4c", 0.0145, 0.316, 0.3046], ["O", "4c", 0.0176, 0.024, 0.1706], ["O", "4c", 0.0185, 0.282, 0.2163], ["O", "4c", 0.0361, 0.057, 0.0629], ["O", "4c", 0.044, 0.562, 0.2583], ["O", "4c", 0.0546, 0.426, 0.0843], ["O", "4c", 0.0563, 0.188, 0.8849], ["O", "4c", 0.0585, 0.8, 0.875], ["O", "4c", 0.0595, 0.983, 0.6489], ["O", "4c", 0.0603, 0.323, 0.9753], ["O", "4c", 0.0627, 0.512, 0.1662], ["O", "4c", 0.0661, 0.723, 0.9772], ["O", "4c", 0.0674, 0.603, 0.628], ["O", "4c", 0.0701, 0.24, 0.4066], ["O", "4c", 0.0728, 0.836, 0.402], ["O", "4c", 0.0803, 0.973, 0.7738], ["O", "4c", 0.0926, 0.579, 0.7965], ["O", "4c", 0.1, 0.034, 0.2633], ["O", "4c", 0.1004, 0.313, 0.5069], ["O", "4c", 0.1031, 0.72, 0.5064], ["O", "4c", 0.1182, 0.781, 0.2124], ["O", "4c", 0.1364, 0.515, 0.0267], ["O", "4c", 0.1399, 0.759, 0.0788], ["O", "4c", 0.1408, 0.573, 0.3629], ["O", "4c", 0.1449, 0.937, 0.3429], ["O", "4c", 0.1563, 0.454, 0.9223], ["O", "4c", 0.1603, 0.274, 0.6346], ["O", "4c", 0.16, 0.322, 0.7363], ["O", "4c", 0.1611, 0.717, 0.7388], ["O", "4c", 0.1745, 0.091, 0.9425], ["O", "4c", 0.1815, 0.52, 0.6857], ["O", "4c", 0.1834, 0.974, 0.0248], ["O", "4c", 0.1865, 0.233, 0.8399], ["O", "4c", 0.1889, 0.991, 0.596], ["O", "4c", 0.1946, 0.851, 0.8291], ["O", "4c", 0.1969, 0.041, 0.1171], ["O", "4c", 0.2046, 0.101, 0.2053], ["O", "4c", 0.208, 0.458, 0.2259], ["O", "4c", 0.2142, 0.209, 0.4563], ["O", "4c", 0.2135, 0.819, 0.4537], ["O", "4c", 0.2274, 0.013, 0.5136], ["O", "4c", 0.2336, 0.042, 0.6888], ["O", "4c", 0.2345, 0.271, 0.3513], ["O", "4c", 0.2348, 0.532, 0.5962], ["O", "4c", 0.2377, 0.262, 0.0633], ["O", "4c", 0.2466, 0.492, 0.1156]]}}, "measured": ["The calculation began from the structure of COD 1526160 (Grey et al., Journal of Solid State Chemistry, 2001)."], "notes_on_the_results": {"notes": ["Relaxed Ca₂Ta₂O₇: space group C2, 154 atoms in the primitive cell, 13.24 Å³ per atom, 6.32 g/cm³", "Neighbours: Ca1, Ca5, Ca6 and Ca7 have 8 O at 2.33 to 3.05 Å. Ca2 has 8 O (2 at 2.18, 4 at 2.56 to 2.60 and 2 at 2.93 Å, the nearest two 179° apart) [distorted CaO₈ hexagonal bipyramid]. Ca3 and Ca4 have 7 O at 2.20 to 2.77 Å [1 more O at 3.23 to 3.26 Å]. Ca8 has 8 O (6 at 2.32 to 2.61 and 2 at 2.96 to 3.23 Å) [1 more O at 3.60 Å]. Ca9 and Ca12 have 7 O at 2.25 to 2.85 Å [more O from 3.18 Å]. Ca10 has 8 O at 2.39 to 3.19 Å [1 more O at 3.61 Å]. Ca11 has 8 O (6 at 2.31 to 2.64 and 2 at 2.96 to 3.01 Å). Ca13 has 8 O (2 at 2.22 to 2.23 and 6 at 2.57 to 2.86 Å, the nearest two 172° apart) [CaO₈ hexagonal bipyramid]. Ca14 has 7 O (6 at 2.37 to 2.52 and 1 at 3.23 Å) [2 more O at 3.33 to 3.36 Å]. Ca15 has 8 O at 2.30 to 2.90 Å. Ta1, Ta2, Ta5, Ta6, Ta8, Ta9, Ta10, Ta11 and Ta13 have 6 O at 1.92 to 2.12 Å [TaO₆ octahedron, uneven bonds, angles 80 to 101°]. Ta3, Ta4, Ta12, Ta14 and Ta15 have 6 O at 1.94 to 2.04 Å [TaO₆ octahedron, angles 83 to 98°]. Ta7 has 6 O at 1.93 to 2.14 Å [TaO₆ octahedron, uneven bonds, angles 81 to 110°]. O1, O18, O23, O27, O32, O34, O42 and O49 have 2 Ta at 1.94 to 2.14 Å (130 to 147° apart) and 2 Ca (1 at 2.43 to 2.56 and 1 at 2.81 to 3.05 Å). O2, O3, O4, O11, O14, O15, O17, O21, O31, O35, O36, O37, O39 and O45 have 1 Ta at 1.92 to 2.02 Å and 3 Ca at 2.18 to 2.53 Å. O5, O7, O12, O13, O16, O19, O20, O22, O25, O26, O30, O38, O43, O46, O47 and O48 have 2 Ta at 1.94 to 2.12 Å (134 to 139° apart) and 2 Ca at 2.47 to 2.83 Å. O6, O9, O28, O40 and O41 have 2 Ta at 1.95 to 1.99 Å (139 to 147° apart) and 1 Ca at 2.56 to 2.86 Å. O8 and O10 have 2 Ta at 1.96 to 2.09 Å (133 to 146° apart) and 2 Ca (1 at 2.50 and 1 at 3.23 Å). O24 has 2 Ta at 1.99 and 2.00 Å (139° apart) and 3 Ca (1 at 2.57, 1 at 3.18 and 1 at 3.19 Å). O29, O33 and O44 have 2 Ta at 1.94 to 2.01 Å (138 to 139° apart) and 2 Ca at 2.60 to 2.96 Å. The shortest Ca–Ta distance is 3.39 Å, Ca–Ca 3.62 Å and Ta–Ta 3.69 Å.", "DFT ends in this structure from the starting structure. From a learned potential's guess it ends with 4 of the 154 atoms over 0.15 Å from their places here, by up to 0.40 Å for Ca. That is 13 meV higher for all 154 atoms together.", "Formation energy: −3.037 eV per atom, from fcc Ca (space group Fm-3m), bcc Ta (space group Im-3m) and O₂ molecules.", "Magnetism: no moments survive from a start with parallel spins.", "Band gap (PBE): 3.33 eV, indirect, from the zone-boundary point k = (1, 0, 0) to Γ. The least direct gap is 3.40 eV, at Γ. Here k is in the reciprocal axes of the conventional cell."]}, "run_times": {"this_calculation": ["The learned potential PET-MAD, first guess at the structure, which DFT may not use (154 atoms): 81 s on 4 vCPUs (Intel Xeon).", "PBE single point, 4 runs (154 atoms): from 2.1 min (9 k-points, spin-polarised) to 2.6 min (25 k-points) on 16 vCPUs, summing to 9.6 min.", "PBE relaxation, 3 runs (154 atoms, 9 k-points): from 3.2 min (10 steps) to 3.9 min (12 steps) on 16 vCPUs, summing to 10 min.", "PBE single point with band energies, 2 runs (154 atoms, 9 k-points): 4.8 min (bands at 20 k-points) and 5.0 min (bands at 24 k-points) on 16 vCPUs.", "Together these used 8.0 vCPU-hours."]}}